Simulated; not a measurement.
{"formula": "WTe2", "space_group": "P6_3/mmc", "property": "pair of antisites", "of": {"defect": "Te and W on each other's sites", "charge": 0}, "method": {"name": "r²SCAN+rVV10 supercell, relaxed in a fixed cell", "program": "dft", "known_error": "It wasn't checked against measurement; in seven tests a larger cell changed it by up to 0.34 eV, and may change it by more where the two atoms aren't neighbours or leave their sites."}, "notes": ["Two nearby atoms of unlike elements, from among Te and W, were exchanged in a supercell of 72 atoms that repeats every 12.3 Å, and all atoms were relaxed in the fixed cell.", "Only the neutral defect was calculated, though in a crystal with a gap a charged one may cost less.", "The values leave out spin–orbit coupling.", "The remaining notes are on the crystal's structure and ground state.", "A real form can lie above another if it is made at high pressure or temperature. DFT can also misrank two forms, as r²SCAN puts rutile above anatase, and hcp Co above bcc.", "Without spin–orbit coupling, a narrow gap in r²SCAN+rVV10 of a compound of Sb, Te, Hg or Tl can be too wide as well as too narrow.", "With spin–orbit coupling a gap in r²SCAN+rVV10 is usually too narrow, so it needn't be nearer the real one than the gap without."], "caution": "The crystal's structure or ground state is in some doubt; see the notes after the results.", "values": {"energy_to_exchange_two_nearby_atoms_eV": 6.13}, "structure": {"cell": {"a": 3.539, "c": 14.212}, "sites": [["W", "2c", "1/3", "2/3", 0.25], ["Te", "4f", "1/3", "2/3", 0.6234]], "relaxed_in": "r²SCAN+rVV10", "starting_structure": "a calculated one from the Materials Project"}, "ground_state": {"method": "r²SCAN+rVV10", "program": "dft", "energy_above_hull_meV_per_atom": 30, "magnetic_order": "none"}, "notes_on_the_results": {"notes": ["The pair is Te–W (2.72 Å), whose exchange takes 6.13 eV.", "The mean distance to the atoms that were nearest to each site goes from 2.72 to 2.51 Å with W on Te's site (2 W and 1 Te) and from 2.72 to 3.13 Å with Te on W's site (1 W and 5 Te, which end at 2.55 to 3.54 Å). The distances that shorten by 0.4 Å or more, to under 3.6 Å, are 2 Te–W from 3.54 to 2.78 Å and 1 W–W from 4.47 to 3.55 Å. Besides, 1 Te and 1 W move by 1.1 to 1.2 Å.", "The crystal's gap in r²SCAN+rVV10 is 0.97 eV, and the swap leaves no level deep in it, and no free electrons or holes. Its empty levels lie down to about 0.2 eV under the conduction band, and its filled levels lie up to about 0.2 eV above the valence band.", "A learned potential (PET-OMat) gave DFT its first guess, and found no other low minimum by pushing the atoms around this pair, leaving aside any in which it goes back.", "The remaining notes are on the crystal's structure and ground state.", "The crystal lies 30 meV per atom above another structure of this formula, one from the Materials Project in space group Pmn2_1."]}, "run_times": {"this_property": ["The learned potential PET-OMat, relaxations of a supercell with an antisite pair (72 atoms, 1 defect position): 35 s on 16 vCPUs (Intel Xeon).", "r²SCAN+rVV10 relaxation in a fixed cell, 2 runs (72 atoms, 2×2×2 k-mesh): 2.1 min (8 steps) and 2.1 min (5 steps) on 16 vCPUs (AMD EPYC).", "r²SCAN+rVV10 single point, 3 runs (72 atoms): from 88 s (18 k-points) to 2.0 min (2×2×2 k-mesh, spin-polarised) on 16 vCPUs (AMD EPYC), summing to 5.4 min.", "r²SCAN+rVV10 single point, 2 runs (6 atoms): 6 s (96 k-points) and 7 s (216 k-points) on 4 vCPUs (AMD EPYC).", "Together these used 2.7 vCPU-hours.", "Its runs, timed or not, include those on the perfect crystal."]}}